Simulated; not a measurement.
{"formula": "Ag3IF2", "space_group": "C2/m", "property": "effective masses", "method": {"name": "r²SCAN without spin–orbit coupling or phonons, as the bare bands' conductivity masses, averaged over each edge's carriers at 300 K", "program": "The DFT code and BoltzTraP2 26.3.1"}, "notes": ["A carrier's mass is the harmonic mean over directions.", "The distance to the next band is the least at one k-point, among the states within 0.1 eV of the edge.", "Spin–orbit coupling on its heavy atoms can change the masses markedly.", "Coordinates of k are in the reciprocal axes of the conventional cell.", "The remaining notes are on the crystal's structure and ground state.", "r²SCAN puts Cu's and Ag's filled d levels too high, so such a compound's gap is typically 1 to 2 eV too narrow, and can close."], "caution": "Some of these results are doubtful; see the notes after them.", "structure": {"cell": {"a": 16.499, "b": 4.554, "c": 7.215, "beta": 108.25}, "sites": [["Ag", "4i", 0.0472, 0, 0.3684], ["Ag", "4i", 0.2859, 0, 0.6643], ["Ag", "4i", 0.4062, 0, 0.039], ["I", "4i", 0.1369, 0, 0.791], ["F", "4i", 0.1841, 0, 0.3352], ["F", "4i", 0.4448, 0, 0.7581]], "relaxed_in": "r²SCAN", "starting_structure": "a calculated one from the Alexandria database"}, "values": {"electron_mass_mₑ": 0.3, "electron_masses_by_direction_mₑ": {"at 5° from [10−1]": 0.27, "along b": 0.3, "at 25° from the normal to the ab plane": 0.35}, "electron_density_of_states_mass_mₑ": 0.3, "effective_density_of_conduction_states_at_300_K_per_cm3": 4.1e+18, "conduction_bottom_at": "Γ", "distance_to_the_next_conduction_band_eV": 1.72, "hole_mass_mₑ": 3.6, "hole_masses_by_direction_mₑ": {"along b": 2.1, "at 6° from the normal to the bc plane": 3.3, "at 6° from c": 17}, "hole_density_of_states_mass_mₑ": 7.3, "effective_density_of_valence_states_at_300_K_per_cm3": 4.9e+20, "valence_top_at": "near k = (1, 0.39, −0.48)", "distance_to_the_next_valence_band_eV": 0.0}, "ground_state": {"method": "r²SCAN", "program": "dft", "energy_above_hull_meV_per_atom": 32, "magnetic_order": "none"}, "notes_on_the_results": {"notes": ["HSE06 puts the valence top at zone-boundary point k = (1, 0, 0), so the holes' masses may differ from these.", "The gap of these bands, 1.12 eV, is well under HSE06's with spin–orbit coupling, 1.99, so a light band's mass is probably too light."], "on_the_method": {"known_error": "We have no test on bands as narrow as its holes', whose masses depend strongly on the functional, and whose real carriers often hop as small polarons."}}, "run_times": {"this_property": ["r²SCAN single point with band energies, 2 runs (12 atoms, 48 k-points): 19 s (bands at 1 k-point) and 29 s (bands at 58 k-points) on 4 vCPUs (Intel Xeon).", "r²SCAN single point with band energies, 5 runs (12 atoms, 48 k-points): from 7 s (bands at 99 k-points) to 38 s (bands at 320 k-points) on 16 vCPUs, summing to 1.8 min.", "BoltzTraP2, band interpolation and Boltzmann transport (12 atoms, 6 bands, 676 irreducible k-points): 39 s on 4 vCPUs (Intel Xeon).", "Together these used 35 vCPU-minutes."]}}